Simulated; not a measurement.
{"formula": "LaIrGe", "space_group": "I4_1md", "property": "surface energy and work function", "of": {"face": "(1 0 1)", "terminations": ["La, with Ir at 0.65 Å beneath it as cut", "La, with Ge at 0.72 Å beneath it as cut"]}, "method": {"name": "r²SCAN on a slab", "program": "dft", "known_error": "In our r²SCAN tests, work functions were 0.2 eV too low on average and up to 0.7 (37 faces of 16 crystals), and five elements' mean surface energies within 21% of measurement; compounds' are untested."}, "notes": ["The surface stress is rough: in our test on one face of a metal, it went from 0.8 to 1.9 N/m with the mesh and the thickness.", "The cut breaks 15.3 La–Ge (3.28 to 3.29 Å), 15.3 La–Ir (3.12 to 3.37 Å) and 3.1 Ir–Ge (2.45 Å) bonds per nm², for the two new faces together.", "The slab's two sides differ, so its energy and stress are their means, and any pair of numbers is in the order of the terminations.", "The slab is bare and stoichiometric. A learned potential (PET-OMat) chose its cut and starting positions, from which r²SCAN relaxed it, with its middle held. A reconstruction may have been missed, and no other thickness was tried.", "The values leave out spin–orbit coupling.", "The remaining notes are on the crystal's structure and ground state.", "A real form can lie above another if it is made at high pressure or temperature. DFT can also misrank two forms, as r²SCAN puts rutile above anatase, and hcp Co above bcc."], "values": {"mean_surface_energy_J_per_m2": 1.21, "work_function_eV": [2.6, 2.85], "mean_tensile_surface_stress_averaged_over_directions_N_per_m": 0.8, "outer_atoms_move_out_from_slab_middle_A": [{"La": -0.19}, {"La": -0.43}]}, "structure": {"cell": {"a": 4.373, "c": 14.241}, "sites": [["La", "4a", 0, 0, 0], ["Ir", "4a", 0, 0, 0.406], ["Ge", "4a", 0, 0, 0.5784]], "relaxed_in": "r²SCAN", "starting_structure": "a calculated one from the Materials Project", "slab": {"atoms": 24, "thickness_A": 16.7, "surface_cell": {"a": 4.37, "b": 7.76, "gamma": 106.4}}}, "ground_state": {"method": "r²SCAN", "program": "dft", "energy_above_hull_meV_per_atom": 6, "magnetic_order": "none"}, "notes_on_the_results": {"notes": ["Another cut of this face gives 1.33 J/m², as the mean of its two sides.", "The remaining notes are on the crystal's structure and ground state.", "The crystal lies 6 meV per atom above another structure of this formula, one built by analogy with a form of LaIrSi, in space group P2_13."]}, "run_times": {"this_property": ["The learned potential PET-OMat, first guess at the structure, which DFT may not use (6 atoms): 11 s on 4 vCPUs (AMD EPYC).", "The learned potential PET-OMat, screening and relaxations of candidate slabs, 3 runs (at most 112 atoms): from 27 s (1 face) to 1.8 min (12 faces) on 16 vCPUs (Intel Xeon), summing to 2.8 min.", "r²SCAN relaxation in a fixed cell, 5 runs (cell with vacuum): from 23 s (12 atoms, 81 k-points, 5 steps) to 4.1 min (48 atoms, 27 k-points, 7 steps) on 16 vCPUs (AMD EPYC), summing to 9.2 min.", "r²SCAN single point, 7 runs: from 22 s (12 atoms, 169 k-points, cell with vacuum) to 3.0 min (48 atoms, 52 k-points, cell with vacuum) on 16 vCPUs (AMD EPYC), summing to 9.1 min.", "r²SCAN single point, 3 runs (6 atoms): from 97 s (1,690 k-points) to 2.6 min (1,456 k-points) on 4 vCPUs (AMD EPYC), summing to 6.8 min.", "Together these used 6.1 vCPU-hours.", "These runs were for 5 cuts of its faces together."]}}